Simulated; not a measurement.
{"formula": "EuLu2Se4", "space_group": "Pnma", "property": "effective masses", "method": {"name": "r²SCAN+rVV10 without spin–orbit coupling or phonons, as the bare bands' conductivity masses, averaged over each edge's carriers at 300 K", "program": "The DFT code and BoltzTraP2 26.3.1", "known_error": "We have no test on magnets or on bands as narrow as its holes', whose masses depend strongly on the functional, and whose real carriers often hop as small polarons."}, "notes": ["A carrier's mass is the harmonic mean over directions.", "The distance to the next band is the least at one k-point, among the states within 0.1 eV of the edge.", "Spin–orbit coupling on its heavy atoms can change the masses markedly.", "Spin–orbit coupling splits a degenerate valence top, and can make the holes' density-of-states mass lighter.", "The moments are held in their order, which a real crystal may have lost at 300 K. Another order, even of nearly the same energy, can halve or double a heavy mass.", "Values are capped at 50 mₑ. A heavier mass is only rough, and the interpolation's noise can make it far too light.", "r²SCAN+rVV10 puts europium's filled 4f states too high, so the holes here may be theirs where a real crystal's aren't.", "The remaining notes are on the crystal's structure and ground state.", "r²SCAN can make the volume of a compound of divalent Eu 5% too small.", "r²SCAN puts europium's filled 4f states too high, so the real gap may be much wider than r²SCAN's.", "r²SCAN+rVV10 can choose the wrong magnetic order, or give one to a crystal that really has none."], "caution": "Some of these results are doubtful; see the notes after them.", "values": {"electron_mass_mₑ": 0.51, "electron_masses_by_direction_mₑ": {"along b": 0.27, "along c": 0.69, "along a": 1.3}, "electron_density_of_states_mass_mₑ": 0.62, "effective_density_of_conduction_states_at_300_K_per_cm3": 1.2e+19, "conduction_bottom_at": "Γ", "distance_to_the_next_conduction_band_of_its_spin_eV": 0.28, "hole_mass_mₑ": "over 50", "hole_masses_by_direction_mₑ": {"along b": "over 50", "along c": "over 50", "along a": "over 50"}, "hole_density_of_states_mass_mₑ": 38, "effective_density_of_valence_states_at_300_K_per_cm3": 5.9e+21, "valence_top_at": "Γ", "distance_to_the_next_valence_band_of_its_spin_eV": 0.0}, "structure": {"cell": {"a": 12.312, "b": 4.025, "c": 14.564}, "sites": [["Eu", "4c", 0.2398, 0.25, 0.1667], ["Lu", "4c", 0.0601, 0.25, 0.3889], ["Lu", "4c", 0.0844, 0.25, 0.9033], ["Se", "4c", 0.093, 0.25, 0.5768], ["Se", "4c", 0.2957, 0.25, 0.8296], ["Se", "4c", 0.3708, 0.25, 0.5321], ["Se", "4c", 0.4712, 0.25, 0.2847]], "relaxed_in": "r²SCAN+rVV10", "starting_structure": "a calculated one from the Materials Project"}, "ground_state": {"method": "r²SCAN+rVV10", "program": "dft", "energy_above_hull_meV_per_atom": 0, "magnetic_order": "antiferromagnetic", "kind_of_order_is_decided_in_this_method": false}, "notes_on_the_results": {"notes": ["Holes, whose edge lies at Γ: 87 mₑ along b, 910 along c and 1500 along a, with a harmonic mean of 230. Their density-of-states mass, with all bands and valleys, is 38.0 mₑ. Two bands of one spin meet at the edge, to within 5 meV.", "The gap of these bands, 0.19 eV, is well under HSE06's, 1.74, so a light band's mass is probably too light.", "The remaining notes are on the crystal's structure and ground state.", "The magnetic order is undecided, since the lowest states are too close to rank with confidence."]}, "run_times": {"this_property": ["r²SCAN+rVV10 single point with band energies, 6 runs (28 atoms, 81 k-points, spin-polarised): from 72 s (bands at 24 k-points) to 11 min (bands at 182 k-points) on 16 vCPUs, summing to 38 min.", "BoltzTraP2, band interpolation and Boltzmann transport (28 atoms, 32 bands, 374 irreducible k-points): 17 s on 4 vCPUs (AMD EPYC).", "Together these used 10 vCPU-hours."]}}